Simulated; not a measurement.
{"material": "amorphous SiO₂/largely crystalline HfO₂ with an oxide layer of 75% Ta and 25% Gd", "family": "dipole layers between amorphous silica and largely crystalline hafnia", "design": {"dopant": "Gd", "codopant": "Ta", "share": 75}, "added_cations_1e14_per_cm2": {"Gd": 1.81, "Ta": 5.44}, "method": "Learned potentials made this structure. NEP89 quenched the two films, and PET-MAD relaxed them, and then, with every mass set to 25 u, melted the middle of the stack at 5000 K, held it at 3200 K for 4.5 ps, cooled it to 1400 K in 9 ps and then to 100 K, and relaxed it. r²SCAN in VASP at 420 eV (PAW, Γ point, dipole correction) then relaxed it for up to 12 steps, towards 0.12 eV/Å. Atoms tagged 0 stayed where the potentials put them, and those tagged 2 moved as one body. A threshold shift is the vacuum step of a blank, which is the same stack with a layer of HfO₂, less this stack's. The learned potential is poor for open 4f shells, so it melted Y in place of Gd, and only the DFT relaxation tells the two apart. There Gd is trivalent, with its 4f electrons held in the core, so their levels are left out of the gap. Our DFT code has no PAW file of Eu, Gd or Yb with 4f in the core, so VASP calculated these cells. The undoped ones are our DFT code's.", "check_against_measurements": "This method missed its check: for six elements, differences between mean shifts were 0.32 V off, where 0.25 was allowed and predicting no change gives 0.44. That supports a large change's direction, and not its size. The other quantities are unchecked. Measured with Gd alone, in other stacks: about −0.35 V from a cap of unknown dose, though +0.11 V without the gate's silicon overlayer (Caraveo-Frescas et al., Applied Physics Letters, 2012).", "limits": "There is no silicon channel, gate metal or fixed charge, and the layer was put at the interface by hand. The potentials have no explicit long-range electrostatics. PET-MAD's energies favour large dipoles more than r²SCAN's do, so it probably exaggerates differences between layers. The slab's free faces can set its gap. The melt's height is fixed by an assumed volume for each oxide, which the added thickness mostly repeats.", "note": "This is one small glass. Its step scatters from glass to glass by 0.6 to 1.2 V, depending on the layer, so only the mean of many is a prediction. A state's shares are of its weight inside VASP's PAW spheres, and another division would give other shares.", "zero_of_the_shifts": "The blank only adds HfO₂ to HfO₂, which should shift nothing, yet its vacuum step lies 0.26 ± 0.05 V from that of the stack with no layer, for an unknown cause. So the zero of these shifts is unsure by about that much, and those from the blank were mostly more negative than the measured ones. This layer's mean shift is negative from the blank and positive from the stack with no layer, so the calculation doesn't show which way it moves a threshold.", "threshold_shift_of_all_cells_V": {"mean": -0.2, "standard_error": 0.069, "cells": 125, "mean_from_the_stack_with_no_layer": 0.067}, "r2SCAN": {"vacuum_step_hafnia_less_silica_eV": -0.995, "slab_gap_eV": 4.192, "highest_filled_state_shares": {"O": 0.94, "Si": 0.0, "Hf": 0.06, "Ta": 0.0, "Gd": 0.01}, "lowest_empty_state_shares": {"O": 0.16, "Si": 0.01, "Hf": 0.14, "Ta": 0.68, "Gd": 0.02}, "threshold_shift_V": -0.695, "largest_force_left_eV_per_angstrom": 0.138, "dopants": {"Gd": {"effective_coordination_number": 6.17, "oxygen_bond_angstrom": 2.3, "share_of_its_oxygens_on_Si": 0.0, "share_of_its_oxygens_on_Hf": 0.77}, "Ta": {"effective_coordination_number": 4.45, "oxygen_bond_angstrom": 1.9, "share_of_its_oxygens_on_Si": 0.38, "share_of_its_oxygens_on_Hf": 0.38}}, "Si_O_Si_bridges": 42, "oxygens_on_one_Si": 12, "O_O_bonds": 0}, "structure_from_the_learned_potentials": {"cell_angstrom": [10.5, 10.5, 30.0], "elements": "O O O O O O O O O Si O O Si Si O Si Si Si O O O O O O O Si O O O O O Si O O O O O O O O O O Si Si Si O Si O O O Si O O O Si Si O O Si Si Si O Si O Si Si O O Si O Si Si O Hf O O O O O O O Hf Hf O O O Hf Hf O Hf O O O Hf Hf O Hf O O O Hf O O O O O O Hf O O O O Hf O O Hf O Hf Hf O O O O Hf O Hf O O O O O Hf O Hf Hf O Hf Hf O Hf O Hf O O O O Ta O Gd O O O Ta O Ta Ta O O Ta O Ta O O O O O O O Gd O", "tags": "10010001001010111010110111011000110111100011001000000010111011111011000022212112122111212112221111111212121121222111112212211211122222122122212211111111111111111111111111", "positions_angstrom": [[2.901, 3.004, 9.942], [7.977, 2.748, 7.041], [0.426, 9.484, 7.623], [1.078, 9.039, 11.507], [2.584, 2.646, 5.913], [4.185, 0.449, 6.374], [9.515, 9.741, 5.436], [1.726, 5.672, 10.156], [2.039, 4.202, 7.94], [7.746, 1.691, 8.236], [9.99, 0.699, 12.066], [6.371, 1.012, 7.779], [2.68, 1.422, 9.598], [0.568, 9.525, 5.997], [7.668, 2.611, 15.968], [6.772, 3.545, 10.224], [2.366, 5.592, 11.658], [9.56, 9.828, 8.411], [5.945, 9.285, 10.814], [1.297, 8.131, 5.499], [8.634, 5.994, 10.358], [4.019, 0.545, 9.923], [8.597, 4.931, 5.799], [8.763, 5.688, 13.142], [7.648, 2.294, 9.741], [4.077, 4.163, 10.046], [0.085, 3.268, 6.411], [6.797, 6.927, 11.826], [7.243, 4.239, 11.604], [8.351, 9.051, 7.655], [9.152, 0.88, 8.241], [5.559, 10.349, 7.032], [5.087, 2.233, 16.886], [1.768, 8.528, 16.523], [2.138, 6.81, 7.675], [1.377, 0.886, 10.381], [9.739, 9.62, 9.975], [5.776, 8.591, 13.434], [3.87, 4.906, 11.489], [9.245, 4.48, 8.383], [2.243, 1.184, 8.066], [7.773, 6.522, 7.75], [7.886, 5.735, 11.796], [2.582, 8.547, 11.74], [9.147, 3.828, 6.875], [1.614, 5.299, 5.616], [9.275, 2.533, 15.774], [8.038, 7.598, 5.414], [1.598, 0.23, 5.664], [6.657, 4.666, 9.01], [1.607, 3.85, 6.421], [4.051, 5.562, 8.933], [10.165, 6.702, 6.779], [6.602, 9.758, 5.892], [6.656, 8.528, 12.077], [1.216, 6.734, 6.34], [2.775, 1.569, 12.932], [3.153, 9.478, 12.907], [4.683, 9.548, 9.817], [2.69, 1.112, 6.496], [9.128, 5.317, 14.7], [2.482, 7.044, 12.308], [0.308, 10.336, 10.963], [3.494, 8.564, 10.385], [3.117, 0.262, 13.864], [8.066, 5.465, 8.931], [5.251, 3.105, 10.292], [1.782, 4.551, 12.735], [8.619, 6.443, 6.378], [5.19, 9.317, 8.264], [2.451, 5.576, 8.688], [8.099, 9.102, 6.043], [5.464, 3.941, 22.769], [3.994, 7.442, 24.156], [2.699, 2.195, 24.531], [6.703, 5.886, 20.928], [5.141, 9.191, 24.582], [6.879, 4.09, 18.642], [8.69, 6.109, 18.565], [7.994, 3.943, 22.579], [4.353, 9.78, 16.877], [6.581, 5.691, 23.06], [1.33, 2.195, 23.056], [9.887, 0.989, 19.956], [9.347, 5.814, 20.923], [4.879, 3.206, 14.052], [1.331, 9.193, 23.054], [0.066, 5.509, 19.312], [10.392, 2.191, 24.583], [2.955, 0.217, 20.479], [0.893, 7.214, 18.899], [2.7, 9.196, 24.529], [2.698, 5.698, 24.53], [3.994, 0.442, 24.159], [7.936, 4.185, 20.408], [7.167, 0.668, 18.685], [5.782, 2.222, 18.79], [9.359, 8.611, 16.809], [10.069, 2.483, 17.171], [6.597, 7.45, 18.836], [8.199, 7.392, 20.353], [2.744, 7.443, 22.572], [4.574, 1.022, 19.792], [5.139, 5.691, 24.582], [7.054, 2.31, 20.782], [7.948, 5.694, 24.536], [9.659, 3.604, 19.645], [6.101, 1.796, 15.076], [0.214, 3.944, 22.77], [6.735, 8.955, 20.986], [0.215, 7.444, 22.769], [10.392, 9.193, 24.582], [9.245, 7.443, 24.162], [2.273, 5.616, 16.693], [3.961, 8.928, 20.754], [6.96, 5.818, 17.42], [3.741, 7.474, 18.674], [5.199, 7.456, 20.341], [3.993, 3.941, 24.16], [7.994, 0.443, 22.577], [1.394, 9.227, 21.052], [7.95, 2.195, 24.537], [7.996, 7.442, 22.578], [0.481, 2.223, 18.909], [3.918, 5.963, 20.668], [6.582, 2.194, 23.062], [2.17, 1.585, 17.668], [4.636, 0.347, 14.442], [4.238, 3.57, 19.175], [2.744, 0.444, 22.573], [5.466, 0.444, 22.77], [9.247, 0.442, 24.16], [0.215, 0.443, 22.766], [1.329, 5.695, 23.056], [2.913, 4.166, 20.477], [5.141, 2.192, 24.586], [6.582, 9.193, 23.059], [8.146, 0.318, 20.398], [5.468, 7.442, 22.769], [9.244, 3.942, 24.163], [7.95, 9.196, 24.535], [2.256, 7.617, 20.263], [2.742, 3.944, 22.575], [10.391, 5.694, 24.584], [9.707, 3.822, 14.852], [3.944, 7.718, 15.252], [2.603, 10.292, 17.037], [10.081, 9.203, 14.216], [3.222, 3.592, 17.15], [2.232, 9.796, 18.814], [7.354, 1.248, 13.496], [7.896, 5.521, 15.725], [5.423, 8.982, 15.222], [1.452, 5.679, 20.916], [0.109, 8.163, 15.627], [3.57, 6.832, 16.888], [8.04, 9.233, 12.473], [1.602, 4.088, 18.846], [3.075, 3.313, 13.556], [2.353, 3.214, 15.162], [8.877, 0.188, 13.474], [8.808, 9.086, 19.54], [10.304, 6.384, 15.117], [6.771, 10.33, 15.735], [1.905, 2.157, 20.713], [9.624, 1.183, 14.935], [4.919, 5.5, 17.006], [2.15, 0.202, 15.142], [7.5, 9.282, 17.613], [6.418, 7.782, 16.3]]}, "structure_after_r2SCAN": {"cell_angstrom": [10.5, 10.5, 30.0], "elements": "O O O O O O O O O Si O O Si Si O Si Si Si O O O O O O O Si O O O O O Si O O O O O O O O O O Si Si Si O Si O O O Si O O O Si Si O O Si Si Si O Si O Si Si O O Si O Si Si O Hf O O O O O O O Hf Hf O O O Hf Hf O Hf O O O Hf Hf O Hf O O O Hf O O O O O O Hf O O O O Hf O O Hf O Hf Hf O O O O Hf O Hf O O O O O Hf O Hf Hf O Hf Hf O Hf O Hf O O O O Ta O Gd O O O Ta O Ta Ta O O Ta O Ta O O O O O O O Gd O", "tags": "10010001001010111010110111011000110111100011001000000010111011111011000022212112122111212112221111111212121121222111112212211211122222122122212211111111111111111111111111", "positions_angstrom": [[2.847, 3.006, 9.97], [7.977, 2.748, 7.041], [0.426, 9.484, 7.623], [0.99, 9.044, 11.59], [2.584, 2.646, 5.913], [4.185, 0.449, 6.374], [9.515, 9.741, 5.436], [1.722, 5.714, 10.143], [2.039, 4.202, 7.94], [7.746, 1.691, 8.236], [9.91, 0.749, 12.038], [6.371, 1.012, 7.779], [2.644, 1.423, 9.607], [0.568, 9.525, 5.997], [7.505, 2.694, 15.948], [6.743, 3.548, 10.223], [2.336, 5.653, 11.655], [9.56, 9.828, 8.411], [5.857, 9.325, 10.823], [1.297, 8.131, 5.499], [8.579, 6.004, 10.377], [4.016, 0.592, 9.899], [8.597, 4.931, 5.799], [8.577, 5.781, 13.195], [7.63, 2.301, 9.74], [4.038, 4.155, 10.056], [0.085, 3.268, 6.411], [6.695, 6.984, 11.78], [7.158, 4.277, 11.602], [8.351, 9.051, 7.655], [9.152, 0.88, 8.241], [5.559, 10.349, 7.032], [4.869, 2.397, 16.889], [1.627, 8.675, 16.526], [2.138, 6.81, 7.675], [1.362, 0.828, 10.38], [9.722, 9.601, 9.971], [5.722, 8.66, 13.44], [3.816, 4.889, 11.508], [9.245, 4.48, 8.383], [2.243, 1.184, 8.066], [7.773, 6.522, 7.75], [7.779, 5.784, 11.801], [2.53, 8.615, 11.727], [9.147, 3.828, 6.875], [1.614, 5.299, 5.616], [9.11, 2.65, 15.758], [8.038, 7.598, 5.414], [1.598, 0.23, 5.664], [6.657, 4.666, 9.01], [1.607, 3.85, 6.421], [4.051, 5.562, 8.933], [10.165, 6.702, 6.779], [6.602, 9.758, 5.892], [6.586, 8.581, 12.074], [1.216, 6.734, 6.34], [2.679, 1.652, 12.893], [3.106, 9.585, 12.859], [4.631, 9.58, 9.798], [2.69, 1.112, 6.496], [8.856, 5.448, 14.776], [2.537, 7.104, 12.278], [0.246, 10.339, 10.992], [3.387, 8.645, 10.332], [3.001, 0.355, 13.838], [8.066, 5.465, 8.931], [5.22, 3.106, 10.254], [1.683, 4.658, 12.722], [8.619, 6.443, 6.378], [5.19, 9.317, 8.264], [2.451, 5.576, 8.688], [8.099, 9.102, 6.043], [5.045, 4.119, 22.756], [3.575, 7.62, 24.144], [2.279, 2.373, 24.519], [6.314, 6.043, 20.928], [4.722, 9.369, 24.569], [6.544, 4.27, 18.654], [8.35, 6.342, 18.557], [7.574, 4.121, 22.566], [4.16, 9.899, 16.916], [6.161, 5.869, 23.047], [0.91, 2.372, 23.044], [9.524, 1.225, 19.975], [8.95, 5.97, 20.918], [4.808, 3.281, 14.011], [0.912, 9.371, 23.041], [-0.299, 5.691, 19.322], [9.973, 2.369, 24.57], [2.599, 0.368, 20.482], [0.581, 7.349, 18.841], [2.28, 9.374, 24.516], [2.278, 5.875, 24.518], [3.575, 0.619, 24.146], [7.577, 4.359, 20.41], [6.839, 0.845, 18.74], [5.451, 2.382, 18.832], [9.219, 8.942, 16.955], [9.854, 2.552, 17.175], [6.242, 7.617, 18.858], [7.8, 7.556, 20.398], [2.325, 7.621, 22.559], [4.196, 1.164, 19.747], [4.72, 5.869, 24.569], [6.668, 2.498, 20.787], [7.529, 5.872, 24.523], [9.298, 3.802, 19.583], [5.934, 1.9, 15.118], [-0.205, 4.122, 22.757], [6.314, 9.105, 20.989], [-0.204, 7.622, 22.756], [9.973, 9.371, 24.569], [8.826, 7.621, 24.149], [1.97, 5.832, 16.625], [3.57, 9.1, 20.77], [6.647, 5.987, 17.429], [3.394, 7.664, 18.704], [4.818, 7.636, 20.333], [3.574, 4.118, 24.147], [7.575, 0.621, 22.564], [1.011, 9.4, 21.033], [7.531, 2.373, 24.524], [7.576, 7.62, 22.565], [0.175, 2.423, 18.947], [3.518, 6.15, 20.677], [6.162, 2.371, 23.049], [1.934, 1.787, 17.669], [4.507, 0.44, 14.438], [3.913, 3.726, 19.244], [2.324, 0.621, 22.56], [5.047, 0.621, 22.757], [8.827, 0.62, 24.148], [-0.204, 0.621, 22.753], [0.91, 5.872, 23.043], [2.548, 4.364, 20.484], [4.721, 2.37, 24.574], [6.163, 9.37, 23.046], [7.817, 0.516, 20.437], [5.049, 7.62, 22.756], [8.825, 4.12, 24.15], [7.53, 9.373, 24.522], [1.879, 7.795, 20.26], [2.322, 4.121, 22.562], [9.972, 5.871, 24.571], [9.536, 3.997, 14.931], [3.779, 7.866, 15.22], [2.423, 10.51, 17.051], [9.865, 9.32, 14.311], [2.948, 3.817, 17.156], [1.911, 9.976, 18.794], [7.196, 1.301, 13.506], [7.565, 5.568, 15.741], [5.269, 9.087, 15.201], [1.05, 5.862, 20.916], [-0.114, 8.322, 15.759], [3.221, 7.093, 16.886], [7.974, 9.297, 12.429], [1.266, 4.293, 18.847], [3.01, 3.404, 13.498], [2.278, 3.308, 15.104], [8.749, 0.292, 13.455], [8.478, 9.262, 19.689], [9.942, 6.562, 15.29], [6.57, 10.471, 15.782], [1.547, 2.34, 20.692], [9.517, 1.358, 14.859], [4.604, 5.764, 17.046], [2.021, 0.298, 15.113], [7.24, 9.44, 17.682], [6.272, 7.899, 16.292]]}, "run_times": ["melt and quench of 2 cells with the learned potential PET-MAD, 64 runs (170 atoms): 2,797 to 6,468 s each on 4 vCPUs (AMD EPYC, Intel Xeon).", "r²SCAN relaxation in VASP, 127 runs (170 atoms): 1,144 to 11,300 s each on 16 vCPUs (AMD EPYC, Intel Xeon).", "HSE06 single point in VASP, 4 runs (170 atoms): 1,618 to 2,633 s each on 16 vCPUs (AMD EPYC)."]}